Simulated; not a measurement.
{"formula": "MgPt3", "space_group": "I4/mmm", "property": "orbital make-up of the electronic states", "method": {"name": "r²SCAN, with Löwdin's projections of the states", "program": "our DFT code", "known_error": "In our tests on 61 crystals, our DFT code and VASP agreed within 0.05 eV on a centre and 1 point on a share nine times in ten, but another choice of orbitals often changes a share by 10 to 60% of itself, and typically moves a centre by 0.1 eV, or by 0.3 for an early metal's d and 0.7 for a metal's p."}, "notes": ["Our DFT code projects the states on free atoms' orbitals, made orthogonal by Löwdin's method, and our own script averages over energy, so counts and shares are approximate.", "A shell's centre is the mean energy of the middle 80% of its filled states, over all its element's atoms, and its marks are the means around their 10% and 90% points. Its count includes its share of the bonds, so a formally empty shell has one too.", "Energies are from the Fermi level, and states are counted down to −12 eV. A shell may have gaps between its marks, so its centre is a mean and needn't be a level. Weight in a distant band can pull a mark far out, and the centre too.", "Densities of states are of both spins, and are converged to about 5%, except beside narrow peaks and in dips. Those at the Fermi level are averaged over about 0.1 eV, so beside a steep edge they take in its tail.", "The rest of the states lies in shells that aren't named, such as most elements' outer s, or in no orbital, as between the atoms. Most metals' empty p shells aren't projected on, so their neighbours' counts and shares take in part of that weight.", "These states are calculated without spin–orbit coupling, which would split Pt 5d."], "values": {"filled_shells": {"Pt 5d": {"electrons_per_atom": 9.1, "centre_eV": -3.35, "lower_mark_eV": -5.6, "upper_mark_eV": -1.1}}, "states_at_the_fermi_level_per_eV_per_atom": 0.75, "mean_states_per_eV_per_atom_in_ranges_from_the_fermi_level": {"−1.5 to 0 eV": 0.87, "−0.3 to 0 eV": 0.71, "0 to 0.3 eV": 0.73, "0 to 1.5 eV": 0.4}, "shares_at_the_fermi_level_percent": {"Pt 5d": 87, "the rest": 13}, "states_at_the_fermi_level_per_eV_per_atom_of_its_element": {"Pt 5d": 0.87}}, "structure": {"cell": {"a": 3.953, "c": 15.592}, "sites": [["Mg", "4e", 0, 0, 0.1231], ["Pt", "4c", 0, 0.5, 0], ["Pt", "4d", 0, 0.5, 0.25], ["Pt", "4e", 0, 0, 0.3758]], "relaxed_in": "r²SCAN", "starting_structure": "a calculated one from the Alexandria database"}, "ground_state": {"method": "r²SCAN", "program": "our DFT code", "energy_above_hull_meV_per_atom": 26, "magnetic_order": "none"}, "notes_on_the_results": {"notes": ["Within 1.5 eV of the Fermi level the density of states, per eV and atom and averaged over about 0.1 eV, is highest (1.39) at −1.45 eV. Within 1.5 eV of the Fermi level it is lowest (0.21) at the upper end of that range.", "The remaining notes are on the crystal's structure and ground state.", "The crystal lies 26 meV per atom above another structure of this formula, one from the Materials Project in space group Pm-3m."]}, "run_times": {"this_property": ["Our DFT code, r²SCAN single point with density of states (8 atoms, 9×9×9 k-mesh, 17×17×17 k-mesh for the density of states): 18 s on 16 vCPUs (AMD EPYC)."]}}